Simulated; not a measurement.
{"formula": "PtO2", "space_group": "Pnnm", "property": "doping limits", "method": {"name": "r²SCAN supercells of the charged native defects, at one k-point, corrected for their size, and set against HSE06's band edges", "program": "VASP 6.6.1, with our DFT code for the band edges and the permittivity, and pydefect 0.10.1 for the correction", "known_error": "Where two crystals' limits differed by 0.75 eV or more, the one with the lower value had reached the higher measured carrier density in 26 of 26 p-type pairs, mostly against three oxides, and 36 of 47 n-type ones, and in wide gaps the limits can be too hopeful by 0.7 eV or more."}, "notes": ["The limits are from vacancies of Pt and O; interstitial Pt and O; the antisites O on Pt and Pt on O. Net charges are in brackets, with any spin. With its electrons paired, each is taken at its usual charges, or, if it has none, at growing charges of both signs, up to one that is too great for it, and beyond 4 only as far as its ions' full charges lead. Unpaired electrons are tried where one of those states has a level for them. A listed state needn't be the defect's stable one anywhere in the gap, and at a high charge may include carriers that the host traps beside it. The supercell has 78 atoms, and its images lie 9.6 Å apart. There, at one mean-value k-point, away from Γ, VASP relaxed 46 defect structures with PBEsol, and then, with r²SCAN, each defect's best at each charge that it held. A relaxation stops, often at its first step in the second functional, once it is predicted to gain under 4 meV more in the first or 8 meV in the second, and that gain is counted. One that runs out of steps may have up to 50 meV left. The size correction (after Kumagai and Oba) uses a static permittivity of 14.7 to 15.2 by axis.", "A limit is the Fermi level at which the first of these native defects costs nothing, and says nothing of whether a dopant dissolves or is shallow.", "The remaining notes are on the crystal's structure and ground state.", "The measured crystal that matches it was made under high pressure, and may be only metastable at normal pressure."], "caution": "The crystal's structure or ground state is in some doubt; see the notes after the results.", "structure": {"cell": {"a": 4.53, "b": 4.51, "c": 3.147}, "sites": [["Pt", "2a", 0, 0, 0], ["O", "4g", 0.2621, 0.3578, 0]], "relaxed_in": "r²SCAN", "starting_structure": "a measured one from the Crystallography Open Database"}, "values": {"host_band_gap_eV": 2.04, "p_type_limit_above_valence_band_eV": -1.0, "n_type_limit_below_conduction_band_eV": -0.68, "growth_for_these_limits": "the one that needs the least gas"}, "ground_state": {"method": "r²SCAN", "program": "our DFT code", "energy_above_hull_meV_per_atom": 0, "magnetic_order": "none"}, "notes_on_the_results": {"notes": ["Aligned by the mean electrostatic potential, HSE06's valence-band top lies 0.93 eV below r²SCAN's, and its conduction-band bottom 0.34 eV above r²SCAN's, whose gap is 0.78 eV with the supercell's settings. These values leave out spin–orbit coupling, which hardly changes the ground state's gap. The chemical potentials are bounded by the crystal's competing phases, calculated in our DFT code with r²SCAN at 0 K, and by O₂ at 1000 K and 1 bar, with free energies from CODATA and the NIST-JANAF tables. Any lower form of its own formula is ignored.", "p-type limit: −1.00 eV, counted from the valence-band top into the gap, and so inside the band. Only with the Fermi level there would interstitial Pt (4+) cost nothing. This is with chemical potentials, counted from the elements at 0 K, of −0.28 eV for Pt and −0.80 eV for O, in equilibrium with solid Pt₃O₄ from the Materials Project. By these energies the crystal can't form from O₂ at 1000 K and 1 bar (−1.10 eV for O), so the growth that needs the least of that gas is taken, whether or not it is the best. For p-type doping it is usually the worst.", "In that growth, with the Fermi level at the valence-band top, the formation energies, in the order in which the donors would pin it, are 3.99 eV for interstitial Pt (4+), 3.40 eV for interstitial Pt (3+, spin 1/2), 1.17 eV for the O vacancy (+, spin 1/2), 2.47 eV for the O vacancy (2+), 2.96 eV for interstitial Pt (2+), 5.00 eV for Pt on O (2+), 3.75 eV for Pt on O (+, spin 1/2), 7.53 eV for O on Pt (2+, spin 2) and 7.41 eV for O on Pt (+, spin 5/2). Where a defect costs more at a greater charge, by these energies it never takes that charge with the Fermi level in the gap. Interstitial Pt (4+) has 4 O at 1.91 to 2.28 Å, and one Pt atom has moved 1.2 Å away from it.", "n-type limit: −0.68 eV, counted from the conduction-band bottom into the gap, and so inside the band. Only with the Fermi level there would the Pt vacancy (4−) cost nothing. This is in the same growth.", "In that growth, with the Fermi level at the conduction-band bottom, the formation energies, in the order in which the acceptors would pin it, are 2.71 eV for the Pt vacancy (4−), 2.62 eV for the Pt vacancy (3−, spin 1/2), 5.23 eV for O on Pt (3−, spin 1/2), 5.40 eV for O on Pt (2−, spin 1), 6.50 eV for interstitial O (2−) and 5.82 eV for O on Pt (−, spin 3/2). Where a defect costs more at a greater charge, by these energies it never takes that charge with the Fermi level in the gap. Around the Pt vacancy (4−), its 6 nearest O (at first 2.01 Å away) move by under 0.05 Å on average.", "O on Pt (4+), O on Pt (3+), Pt on O (4+) and Pt on O (3+) are left out, since each doesn't hold that charge here, and takes electrons from the valence band or from distant atoms. Interstitial O (−), O on Pt (4−), Pt on O (2−) and Pt on O (−) are left out, since each doesn't hold that charge here, and gives electrons to the conduction band or to distant atoms. Whether a defect holds a charge was tested only in PBEsol or r²SCAN, so a state that is left out might be held with the Fermi level between r²SCAN's band edge and HSE06's. Both limits lie beyond r²SCAN's own band edges, so such a state could pin the Fermi level sooner. A hole or an electron in a wide orbital that is made of a band's own states is taken to move with that band's edge from r²SCAN to HSE06. The formation energies above include that change, which is 1.85 eV for the O vacancy (2+), 1.85 eV for interstitial Pt (4+), 0.93 eV for interstitial Pt (3+, spin 1/2), 2.78 eV for O on Pt (2+, spin 2), 1.85 eV for O on Pt (+, spin 5/2), 1.85 eV for Pt on O (2+) and 0.67 eV for interstitial O (2−). Far inside a band, a charge state that wasn't calculated can form first. So may one that the defect doesn't hold at the band's edge. Such a limit can therefore be too hopeful, by up to about 1 eV.", "The remaining notes are on the crystal's structure and ground state.", "In our tests on compounds of Rh, Ir, Pd, Pt or Au with oxygen or a halogen, so narrow a gap in r²SCAN was typically 45 to 65% narrower than HSE06's, which may itself be too wide."]}, "run_times": {"this_property": ["Our DFT code, r²SCAN single point (6 atoms, 175 k-points): 6 s on 4 vCPUs (AMD EPYC).", "Our DFT code, HSE06 single point with band energies (6 atoms, 250 k-points, bands at 10 k-points): 53 s on 16 vCPUs (AMD EPYC).", "Our DFT code, r²SCAN single point with band energies (6 atoms, 441 k-points, bands at 4 k-points): 6 s on 4 vCPUs (AMD EPYC).", "Our DFT code, r²SCAN DFPT Γ-point phonons, permittivity and Born charges with their ground state (6 atoms, 350 k-points, further k-points of its own for the field's response): 16 s on 16 vCPUs (AMD EPYC).", "pydefect, finite-size charge corrections, 67 runs: 2 to 3 s each on 4 vCPUs, summing to 2.9 min.", "Its runs, timed or not, include those on the perfect crystal, and any on an element, but not those behind its hull of competing phases."]}}